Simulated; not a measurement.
{"formula": "Pd8CuAu3", "space_group": "P1", "property": "electric field gradients and quadrupole couplings", "method": {"name": "r²SCAN", "program": "our DFT code", "known_error": "These runs use our DFT code's usual PAW data, as the ground state did."}, "notes": ["The gradients are for atoms at rest. Vzz is the tensor's principal value of largest size. A coupling is the size of eQVzz/h, for the isotope's tabulated quadrupole moment Q (Stone, IAEA, INDC(NDS)-0833, 2021). A site's number counts its element's sites in the structure's order.", "Spin–orbit coupling is left out, which can move the gradients at and beside Au. In our tests it moved some heavy elements' by next to nothing, and Bi's in Bi₂Se₃ by over half.", "The gradients are those of the magnetic state, whose order, uneven filling of the orbitals or slight distortion can give a site a gradient or an asymmetry that the structure's symmetry forbids. Where it makes a site's atoms differ, the largest is given. An NQR line leaves out the hyperfine field of that order, which would split it."], "caution": "Some of these results are doubtful; see the notes after them.", "values": {"sites": {"Pd1": {"Vzz_1e21_V_per_m2": 1.16, "asymmetry": 0.86, "isotope": "105Pd", "quadrupole_coupling_size_MHz": 18.5, "highest_NQR_line_MHz": 5.0}, "Pd2": {"Vzz_1e21_V_per_m2": 1.76, "asymmetry": 0.56, "isotope": "105Pd", "quadrupole_coupling_size_MHz": 28.1, "highest_NQR_line_MHz": 8.01}, "Pd3": {"Vzz_1e21_V_per_m2": 2.14, "asymmetry": 0.45, "isotope": "105Pd", "quadrupole_coupling_size_MHz": 34.2, "highest_NQR_line_MHz": 9.89}, "Pd4": {"Vzz_1e21_V_per_m2": -2.27, "asymmetry": 0.37, "isotope": "105Pd", "quadrupole_coupling_size_MHz": 36.3, "highest_NQR_line_MHz": 10.6}, "Pd5": {"Vzz_1e21_V_per_m2": -2.97, "asymmetry": 0.27, "isotope": "105Pd", "quadrupole_coupling_size_MHz": 47.4, "highest_NQR_line_MHz": 14.0}, "Pd6": {"Vzz_1e21_V_per_m2": 1.49, "asymmetry": 0.59, "isotope": "105Pd", "quadrupole_coupling_size_MHz": 23.7, "highest_NQR_line_MHz": 6.71}, "Pd7": {"Vzz_1e21_V_per_m2": 1.52, "asymmetry": 0.17, "isotope": "105Pd", "quadrupole_coupling_size_MHz": 24.3, "highest_NQR_line_MHz": 7.25}, "Pd8": {"Vzz_1e21_V_per_m2": -1.41, "asymmetry": 0.55, "isotope": "105Pd", "quadrupole_coupling_size_MHz": 22.5, "highest_NQR_line_MHz": 6.42}, "Cu": {"Vzz_1e21_V_per_m2": -0.22, "asymmetry": 0.58, "isotope": "63Cu", "quadrupole_coupling_size_MHz": 1.17, "highest_NQR_line_MHz": 0.618}, "Au1": {"Vzz_1e21_V_per_m2": 2.05, "asymmetry": 0.59, "Vzz_axis": "along its bonds to Cu and Pd", "isotope": "197Au", "quadrupole_coupling_size_MHz": 27.1, "highest_NQR_line_MHz": 14.3}, "Au2": {"Vzz_1e21_V_per_m2": 2.15, "asymmetry": 0.55, "Vzz_axis": "along its bonds to Au and Cu", "isotope": "197Au", "quadrupole_coupling_size_MHz": 28.5, "highest_NQR_line_MHz": 14.9}, "Au3": {"Vzz_1e21_V_per_m2": 2.02, "asymmetry": 0.74, "Vzz_axis": "at 46° to its shortest bond (to Pd)", "isotope": "197Au", "quadrupole_coupling_size_MHz": 26.7, "highest_NQR_line_MHz": 14.5}}}, "structure": {"cell": {"a": 4.832, "b": 6.256, "c": 6.83, "alpha": 68.2, "beta": 89.98, "gamma": 74.78}, "sites": [["Pd", "1a", 0, 0, 0], ["Pd", "1a", 0.0723, 0.2551, 0.5771], ["Pd", "1a", 0.167, 0.4976, 0.1688], ["Pd", "1a", 0.2451, 0.7521, 0.7504], ["Pd", "1a", 0.3233, 0.0116, 0.3277], ["Pd", "1a", 0.4171, 0.2502, 0.9213], ["Pd", "1a", 0.4935, 0.505, 0.4955], ["Pd", "1a", 0.5782, 0.7478, 0.0859], ["Cu", "1a", 0.7433, 0.2563, 0.2486], ["Au", "1a", 0.6563, 0.0104, 0.6623], ["Au", "1a", 0.8303, 0.4945, 0.842], ["Au", "1a", 0.9099, 0.7608, 0.4103]], "relaxed_in": "r²SCAN", "starting_structure": "a calculated one from the Alexandria database"}, "ground_state": {"method": "r²SCAN", "program": "our DFT code", "energy_above_hull_meV_per_atom": 18, "magnetic_order": "ferromagnetic", "kind_of_order_is_decided_in_this_method": false}, "notes_on_the_results": {"notes": ["At Au1, a coarser mesh of k-points changes the gradient by 5%.", "At Au3, a coarser mesh of k-points changes the gradient by 5%.", "By Löwdin's projections in our DFT code, Au1's d orbitals hold 9.72 electrons, and dxy + dx²−y² − (dxz + dyz)/2 − dz² is 0.00, with z along the axis of Vzz; Au2's d orbitals hold 9.72 electrons, and dxy + dx²−y² − (dxz + dyz)/2 − dz² is −0.01, with z along the axis of Vzz; Au3's d orbitals hold 9.72 electrons, and dxy + dx²−y² − (dxz + dyz)/2 − dz² is −0.01, with z along the axis of Vzz. These counts move charge from anions to cations, so they compare only between sites with like neighbours, and to about 0.03 electron. A positive imbalance makes Vzz more positive, but uneven p orbitals, which aren't counted, often outweigh it.", "The gradient at Pd1, Pd2, Pd3, Pd4, Pd5, Pd6, Pd7 and Pd8 is what is left of large parts that cancel. In our repeats of gradients over 0.3 × 10²¹ V/m² that passed our other checks, our DFT code's and VASP's sizes differed by over a quarter at 3 of 36 sites of Pd.", "The gradient at Au1, Au2 and Au3 is less sure than the known error says. Those of linear gold(I) were 11 to 38% too small, and those of square-planar gold(III) up to 1.9 mm/s off, most of all where the measured one is near zero.", "At Pd1, Pd2, Pd3, Pd4, Pd5, Pd6, Pd7, Pd8 and Cu, a coarser mesh of k-points may change the gradient by up to a quarter, or by 0.04 × 10²¹ V/m² where it is small.", "Where the asymmetry is near 1, Vzz's sign and axis say little.", "The remaining notes are on the crystal's structure and ground state.", "The magnetic order is undecided, since the lowest states are too close to rank with confidence. DFT often gives a metal weak moments that the real one lacks, so this one's may not be real."]}, "run_times": {"this_property": ["Our DFT code, r²SCAN single point with electric field gradients (12 atoms, 1,040 k-points, spin-polarised): 8.7 min on 16 vCPUs (Intel Xeon).", "Our DFT code, r²SCAN single point with electric field gradients on a coarser k-mesh as a check (12 atoms, 560 k-points, spin-polarised): 7.5 min on 16 vCPUs (Intel Xeon).", "Our DFT code, r²SCAN single point (12 atoms, 560 k-points, spin-polarised): 4.3 min on 16 vCPUs (AMD EPYC).", "Together these used 5.5 vCPU-hours."]}}